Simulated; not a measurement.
{"title": "Selective deposition: the packing of a layer of EtI [iodoethane] on amorphous Al₂O₃ with 7.2 OH per nm²", "series": [{"series": "Selective deposition: a layer of EtI [iodoethane] on each surface", "what_changes": "the surface"}, {"series": "Selective deposition: a layer of each inhibitor on amorphous Al₂O₃ with 7.2 OH per nm²", "what_changes": "the inhibitor"}], "layer": "a layer of C₂H₅ from EtI, held by C–O bonds, in place of some of the face's H", "equation": "EtI + H* → C₂H₅* + HI", "notation": "A star marks what is bound to the surface.", "method": {"slab": "The slab was cut from a glass that the learned potential PET-MAD-S 1.6 quenched from the melt, and that r²SCAN+rVV10 relaxed to zero stress. Its lower part is held, and carries three split water molecules. That potential placed the water, and annealed the slab, and r²SCAN+rVV10 then chose among several forms. For this record DFT relaxed all but the 52 held atoms of the slab's 111 (Al₃₆H₁₄O₆₁), in a periodic cell of 10.36 by 10.70 Å at 90° (1.11 nm²) that is 27.5 Å high.", "dft": "Plane-wave PAW DFT, with a cutoff of 540 eV (around which the plane waves fade out), the Γ point alone, Gaussian smearing of 0.01 eV and a dipole correction. Each gas is one molecule in a box, at the same cutoff. Structures were converged on r²SCAN+rVV10's own forces, nearly always to 0.04 eV/Å, and to 0.1 unless a doubt says otherwise, by our optimiser, in which a learned potential only chooses the next point. Each energy is then a single point with a search for lower electronic states, magnetic ones included. The values in HSE06-D3(BJ), optB88-vdW, rev-vdW-DF2 and ωB97M-V are such single points on r²SCAN+rVV10's structures, and not those methods' own minima or saddles.", "form": "Its form is the product of a first reaction on the clean face: exchange of its I with the face's O–H.", "search": "Molecules were added one at a time, from 417 starts in all, which the potential PET-MAD (PET-MAD-S 1.6, learned from r²SCAN without spin), with D3(BJ) added, relaxed and ranked. In that search each took the lowest site that was left, and the earlier ones kept theirs, though DFT may have preferred other sites at each coverage. The best were also annealed from 450 K with a second learned potential. At each listed coverage DFT took a few steps from the best few of each search, and relaxed the lowest. A lower packing may exist.", "lower_forms": "In r²SCAN+rVV10, the search for a precursor's reactions on this layer found the layer with a hole 0.15 eV lower. DFT relaxed each such form, in which molecules or protons have moved. The energies below are the lowest forms', but the structures, their other properties and the run times are the first search's."}, "known_errors": ["This method's transition states missed our check against measurements: r²SCAN+rVV10 put 18 of 19, mostly of small molecules on silicon and metals, lower against the gas than experiments do, and was off by 0.38 eV on average (76% of their mean size, or 3.7 decades in a rate at 250 °C), and rev-vdW-DF2 by 0.30 eV (59%). A second check judged r²SCAN+rVV10's mean errors by pass marks that we fixed beforehand. Its measurements are mostly of small molecules, and its desorptions mostly of weakly bound ones, near 200 K. The 55 free-energy barriers to desorption from metals were 22% off, mostly too high, which passes, but is no better than guessing one value for all (rev-vdW-DF2 was 30% off, mostly too low, and misses). Without Au and Ag r²SCAN+rVV10's error is 32%, which would miss. The 31 on bare oxides and graphite were 18% off, which passes (rev-vdW-DF2 was 29% off, and misses). The 20 prefactors of desorption were 1.5 decades off, mostly too high, which only just passes, but is no better than guessing one value for all. The 16 free-energy barriers to a first reaction on metals were 26% off, mostly too low, which misses (rev-vdW-DF2 was 26% off, mostly too low, and misses). The 14 free-energy barriers to a layer's decomposition on metals were 51% off, mostly too high, which misses, and is no better than guessing one value for all (rev-vdW-DF2 was 50% off, and misses). The worst was four times too high, in a perfect layer that left its fragments no free site, and 3 more layers gave no value. The 10 chances that a precursor reacts at a collision were 4.2 decades off, too high in 8, which misses, and is no better than guessing one value for all (rev-vdW-DF2 was 4.0 decades off, too high in 8, and misses). About half of those references are our estimates from the dose that saturates a face, whereas the calculation is for its best site. The 12 chances that H₂ or CH₄ reacts at a collision with a metal were 1.6 decades off, too high in 12, which passes (rev-vdW-DF2 was 1.0 decades off, too high in 10, and passes). The 43 full layers' densities were 27% off, which misses. On metals the outcome was right for 42 of 43 molecules that react on heating, and 18 of 27 that leave whole, which misses. Another 5 of its slowest cases hadn't ended. No rate was checked for a precursor of Mo, Ru or Hf, on a native oxide, or for any precursor on a layer.", "Of 30 random early layers that were searched again, twice as hard and from another seed, 28 (nine on conductors) were compared in r²SCAN+rVV10, as the other two had since been given another form. The full layer's count changed in 10 (36%), by one molecule in seven and by two in three, so its density is rough. At the same coverage the mean energy of adding moved by 0.05 eV on average (4% of its mean size), either way. The first molecule's moved by over 0.1 eV in five, and by 0.69 eV (32%) at most.", "This is one patch of 1.1 nm² of one glass, whose sites differ from each other and from other patches'.", "Every molecule takes one form, that of the first on the clean face, and counts only if it lies about as close to the face as that. Later reactions, such as further bonds to the face or cross-links, are left out, as are the barriers to adding each molecule. The cell holds a whole number of molecules, so the density comes in steps of 0.90 per nm². A real layer has disorder and gaps that so small a cell can't show.", "Energies are electronic ones, extrapolated to no smearing, with no zero-point, thermal or entropy terms and no spin–orbit coupling. They hold for this slab and coverage, and the slab's size wasn't varied for this case.", "These are calculated steps on ideal slabs, and no forecast of whether or where a film grows, even where the methods agree. A rule that we built on such steps called 22 of 50 published cases of selective deposition rightly (44%), where always saying “no selectivity” gets 25.", "The Al₂O₃ slab isn't in its lowest form. The values here count from the slab as it was prepared, unless they say otherwise."], "coverages": {"about": "An energy of adding is the equation's, for each molecule that was added since the row before, and is negative where that is favourable. Heights are those of each molecule's top atom above the clean face's four highest heavy atoms. The hidden share and the widest opening (a circle's diameter) are of the molecules' van der Waals spheres, seen from straight above. The spacing is the mean distance to the nearest molecule's foot. Charges are Bader's, for each molecule's largest fragment. All but the energies are r²SCAN+rVV10's.", "in_order": [{"molecules": 0, "per_nm2": 0.0, "protons_on_the_face": {"O–H": 8}, "dipole_e_Å": -0.24, "levels_from_the_vacuum_eV": {"highest_filled": -6.72, "lowest_empty": -2.13}}, {"molecules": 1, "per_nm2": 0.9, "energy_of_adding_eV": {"r²SCAN+rVV10": 0.25, "rev-vdW-DF2": 0.22, "optB88-vdW": 0.15, "HSE06-D3(BJ)": 0.22, "ωB97M-V": 0.18}, "bonds_to_the_face": {"C–O": {"for_each_molecule": 1.0, "mean_Å": 1.44}}, "heights_Å": [1.9], "spacing_Å": 10.4, "hidden_share": 0.16, "widest_opening_Å": 9.8, "charge_e": 0.6, "protons_on_the_face": {"O–H": 7}, "dipole_e_Å": -0.18, "levels_from_the_vacuum_eV": {"highest_filled": -6.65, "lowest_empty": -2.03}}, {"molecules": 2, "per_nm2": 1.8, "bonds_to_the_face": {"C–O": {"for_each_molecule": 1.0, "mean_Å": 1.42}}, "heights_Å": [1.9, 2.7], "spacing_Å": 6.3, "hidden_share": 0.31, "widest_opening_Å": 5.8, "charge_e": 0.57, "protons_on_the_face": {"O–H": 6}, "dipole_e_Å": -0.17, "levels_from_the_vacuum_eV": {"highest_filled": -6.0, "lowest_empty": -2.0}}, {"molecules": 3, "per_nm2": 2.7, "bonds_to_the_face": {"C–O": {"for_each_molecule": 1.0, "mean_Å": 1.41}}, "heights_Å": [1.9, 2.0, 2.2], "spacing_Å": 4.9, "hidden_share": 0.46, "widest_opening_Å": 5.3, "charge_e": 0.57, "protons_on_the_face": {"O–H": 5}, "dipole_e_Å": -0.17, "levels_from_the_vacuum_eV": {"highest_filled": -5.93, "lowest_empty": -1.99}}, {"molecules": 4, "per_nm2": 3.6, "bonds_to_the_face": {"C–O": {"for_each_molecule": 1.0, "mean_Å": 1.42}}, "heights_Å": [1.9, 2.0, 2.1, 2.9], "spacing_Å": 4.4, "hidden_share": 0.6, "widest_opening_Å": 4.4, "charge_e": 0.56, "protons_on_the_face": {"O–H": 4}, "dipole_e_Å": -0.2, "levels_from_the_vacuum_eV": {"highest_filled": -5.96, "lowest_empty": -2.03}}, {"molecules": 5, "per_nm2": 4.5, "is": "the full layer", "bonds_to_the_face": {"C–O": {"for_each_molecule": 1.0, "mean_Å": 1.42}}, "heights_Å": [1.9, 1.9, 2.3, 3.1, 3.3], "spacing_Å": 3.8, "hidden_share": 0.74, "widest_opening_Å": 2.6, "charge_e": 0.56, "protons_on_the_face": {"O–H": 3}, "dipole_e_Å": -0.15, "levels_from_the_vacuum_eV": {"highest_filled": -5.88, "lowest_empty": -1.95}}, {"molecules": 6, "per_nm2": 5.4, "is": "one more than the full layer", "bonds_to_the_face": {"C–O": {"for_each_molecule": 1.0, "mean_Å": 1.43}}, "heights_Å": [0.9, 2.2, 2.3, 2.5, 2.8, 3.4], "spacing_Å": 3.6, "hidden_share": 0.84, "widest_opening_Å": 2.0, "charge_e": 0.56, "protons_on_the_face": {"O–H": 2}, "dipole_e_Å": -0.08, "levels_from_the_vacuum_eV": {"highest_filled": -5.72, "lowest_empty": -1.84}}]}, "full_layer": {"criterion": "By our own criterion the layer is full once further molecules would each gain over 0.6 eV less than the first, on average. That includes 0.1 eV, as its first molecule lies deeper than in the separate calculation on the clean face. The rest is the least limit that we use.", "molecules": 5, "per_nm2": 4.5, "count_by_each_method_among_the_listed_coverages": {"r²SCAN+rVV10": 5, "rev-vdW-DF2": 5, "optB88-vdW": 5, "HSE06-D3(BJ)": 5, "ωB97M-V": 6}}, "values": [{"quantity": "the energy of adding the first molecule", "eV": {"r²SCAN+rVV10": 0.25, "rev-vdW-DF2": 0.22, "optB88-vdW": 0.15, "HSE06-D3(BJ)": 0.22, "ωB97M-V": 0.18}, "agreement": "The slab's 5 methods with dispersion agree on the sign, and span 0.10 eV, or 40% of r²SCAN+rVV10's value."}, {"quantity": "the mean energy of adding a molecule, up to the full layer", "eV": {"r²SCAN+rVV10": 0.35, "rev-vdW-DF2": 0.33, "optB88-vdW": 0.26, "HSE06-D3(BJ)": 0.33, "ωB97M-V": 0.28}, "agreement": "The slab's 5 methods with dispersion agree on the sign, and span 0.09 eV, or 26% of r²SCAN+rVV10's value."}], "structure": {"about": "The full layer as r²SCAN+rVV10 relaxed it, in Å, without the hydrogens on carbon. The vacuum lies along +z.", "cell_in_the_plane": [[10.36, 0.0], [-0.07, 10.7]], "molecules": ["C 5.73 0.92 17.78; C 6.83 1.93 17.56", "C 2.88 8.37 19.07; C 2.86 7.68 17.72", "C 12.37 1.96 17.45; C 11.32 3.04 17.61", "C 8.90 9.62 19.33; C 9.45 9.96 17.96", "C 8.05 6.08 18.08; C 9.26 6.41 17.24"], "atoms_of_the_face_that_they_are_bonded_to": "O 8.84 6.69 15.91; O 7.59 1.62 16.38; O 8.53 9.62 16.94; O 10.03 2.57 17.33; O 3.04 8.62 16.69"}, "notes_on_the_results": {"doubts": ["At 200 °C, with the inhibitor at 100 Pa and what it gives off at 0.1 Pa, this layer's free energy is about 0.7 eV a cell above that of the clean face, by r²SCAN+rVV10 and a lone molecule's thermal terms. So it would fill only with more of the inhibitor, or less of that gas."]}, "run_times": ["search for a layer's packing with the learned potential PET-MAD and D3(BJ), 8 runs (118 to 167 atoms): 3 to 606 s each on 32 vCPUs (AMD EPYC).", "r²SCAN+rVV10 relaxation, with the learned potential PET-MAD choosing the steps, 3 runs (111 to 135 atoms): 19 to 67 s each on 16 vCPUs (AMD EPYC, Intel Xeon).", "r²SCAN+rVV10 single point, with a search for lower electronic states, 10 runs (111 to 153 atoms): 39 to 166 s each on 16 vCPUs (AMD EPYC, Intel Xeon).", "anneals by molecular dynamics, and relaxations with a learned potential, and not DFT, 7 runs (117 to 153 atoms): 91 to 140 s each on one shared H100.", "r²SCAN+rVV10 start of a relaxation, with the learned potential PET-MAD choosing the steps, 35 runs (117 to 153 atoms): 27 to 170 s each on 16 vCPUs (AMD EPYC, Intel Xeon).", "r²SCAN+rVV10 relaxation of a molecule in the DFT code, with the learned potential PET-MAD choosing the steps, 2 runs (2 to 8 atoms): 20 to 30 s each on 8 vCPUs (Intel Xeon).", "r²SCAN+rVV10 single point of a molecule in the DFT code, with a search for lower electronic states, 2 runs (2 to 8 atoms): 19 to 49 s each on 8 vCPUs (AMD EPYC, Intel Xeon).", "search for a layer's weakest molecule with the learned potential PET-MAD and D3(BJ) (146 atoms): 50 s on 16 vCPUs (AMD EPYC).", "rev-vdW-DF2 single point, with a search for lower electronic states, 8 runs (111 to 147 atoms): 27 to 172 s each on 16 vCPUs (AMD EPYC, Intel Xeon).", "optB88-vdW single point, with a search for lower electronic states, 8 runs (111 to 147 atoms): 27 to 102 s each on 16 vCPUs (AMD EPYC, Intel Xeon).", "HSE06-D3(BJ) single point, with a search for lower electronic states (111 atoms): 15 s on one H200.", "ωB97M-V single point, with a search for lower electronic states (111 atoms): 19 s on one H200.", "HSE06-D3(BJ) single point, with a search for lower electronic states, 7 runs (117 to 147 atoms): 140 to 464 s each on 16 vCPUs (AMD EPYC, Intel Xeon).", "ωB97M-V single point, with a search for lower electronic states, 7 runs (117 to 147 atoms): 312 to 1,626 s each on 16 vCPUs (AMD EPYC, Intel Xeon).", "rev-vdW-DF2 single point of a molecule in the DFT code, with a search for lower electronic states, 2 runs (2 to 8 atoms): 14 to 74 s each on 8 vCPUs (AMD EPYC, Intel Xeon).", "optB88-vdW single point of a molecule in the DFT code, with a search for lower electronic states, 2 runs (2 to 8 atoms): 15 to 95 s each on 8 vCPUs (AMD EPYC, Intel Xeon).", "HSE06-D3(BJ) single point of a molecule in the DFT code, with a search for lower electronic states, 2 runs (2 to 8 atoms): 18 to 93 s each on 8 vCPUs (AMD EPYC, Intel Xeon).", "ωB97M-V single point of a molecule in the DFT code, with a search for lower electronic states, 2 runs (2 to 8 atoms): 51 to 227 s each on 8 vCPUs (AMD EPYC, Intel Xeon)."]}